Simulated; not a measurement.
{"formula": "Rh2Ir", "space_group": "Immm", "property": "optical response and colour of a metal", "method": {"name": "r²SCAN", "program": "dft", "known_error": "In our tests on 21 metals, its reflectance near 633 nm missed the measured one by 4 percentage points in the median, but by 19 to 28 in copper, TiN and AuAl₂, and in an earlier test by 38 in VN."}, "notes": ["The spectrum is that of independent particles, without local fields or spin–orbit coupling. The free electrons' damping isn't calculated, but taken as 0.1 eV. The transitions between bands are smeared by 0.1 eV, and their lifetimes, which would smooth peaks and dips, are left out.", "A reflectance is a flat surface's at normal incidence, and the colour is that of its mirror reflection in daylight. They and ε are means over polarisations. The film is free-standing and has that mean ε, and the sunlight is AM1.5G. The sphere is far smaller than the wavelength, and a value for a range is a mean over photon energy.", "The lowest plasmon is taken as the first energy at which ε₁ rises through zero with an ε₂ under 2, or under 5 if that zero is sharp. The strongest peak of energy loss can lie far higher. Over 8 eV ε₁ often grazes zero, so the plasmon can be many eV wide, and another zero could have counted. Its energy hasn't been tested against measurement."], "structure": {"cell": {"a": 2.697, "b": 3.817, "c": 8.08}, "sites": [["Rh", "4i", 0, 0, 0.3351], ["Ir", "2a", 0, 0, 0]], "relaxed_in": "r²SCAN", "starting_structure": "a calculated one from the Alexandria database"}, "values": {"unscreened_plasma_energy_of_free_electrons_eV": 8.51, "least_unscreened_plasma_energy_over_polarisations_eV": 8.14, "polarisation_of_plasmon_and_onset": "none, as they are those of the mean ε", "lowest_plasmon_eV": 9.01, "interband_onset_eV": null, "reflectance_percent": {"450 nm": 77, "550 nm": 81, "633 nm": 80, "650 nm": 80}, "permittivity_at_633_nm": {"ε1": -36, "ε2": 39}, "interband_ε2": {"0.5 eV": 234, "0.75 eV": 89, "1 eV": 61, "1.25 eV": 53, "1.5 eV": 49, "2 eV": 36, "3 eV": 16, "5 eV": 3.9}, "plasmonic_quality_−ε1/ε2_at_633_nm": 0.92, "colour_CIELAB": {"L*": 92, "a*": -1, "b*": 2, "C*": 3}, "sunlight_absorbed_by_an_opaque_piece_percent": 18, "daylight_through_a_10_nm_film_percent": 9, "width_of_hyperbolic_range_eV": 0.0, "absorption_of_a_small_sphere_in_water_um2_per_um3": {"400 to 700 nm": 6.3, "700 to 1350 nm": 1.6}, "mean_interband_ε2_from_800_to_2500_nm": 79}, "ground_state": {"method": "r²SCAN", "program": "dft", "energy_above_hull_meV_per_atom": 0, "magnetic_order": "none"}, "notes_on_the_results": {"notes": ["The free electrons' plasma energy is 8.51 eV (9.0 along a, 8.1 along b and 8.3 along c). With the transitions between bands, the lowest plasmon lies at 9.01 eV, where the mean ε₁ rises through zero and ε₂, with the free electrons' part, is 1.9.", "The mean ε₂ of the transitions between bands is already over 1 at 0.3 eV, the lowest energy that is looked at, so no onset is given. A clear window, in which it stays under 1 just above the plasmon, is looked for only where the plasmon lies under 5 eV.", "The absorption of a small sphere of it in water has no strong, clear peak between 0.5 and 5 eV, but rises to 68 μm² per μm³ by 5 eV. The sphere's plasmon needs ε₁ near −3.5 and a small ε₂."]}, "run_times": {"this_property": ["r²SCAN single point with independent-particle optics (3 atoms, 1,536 k-points, 768-point k-mesh for the optics, 57 bands, k·p interpolation between the k-points): 1.7 min on 4 vCPUs (Intel Xeon)."]}}